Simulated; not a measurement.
{"formula": "Sc3SbTe3", "space_group": "I4_132", "property": "orbital make-up of the electronic states", "method": {"name": "r²SCAN+rVV10, with Löwdin's projections of the states", "program": "our DFT code", "known_error": "In our tests on 61 crystals, our DFT code and VASP agreed within 0.05 eV on a centre and 1 point on a share nine times in ten, but another choice of orbitals often changes a share by 10 to 60% of itself, and typically moves a centre by 0.1 eV, or by 0.3 for an early metal's d and 0.7 for a metal's p."}, "notes": ["Our DFT code projects the states on free atoms' orbitals, made orthogonal by Löwdin's method, and our own script averages over energy, so counts and shares are approximate.", "A shell's centre is the mean energy of the middle 80% of its filled states, over all its element's atoms, and its marks are the means around their 10% and 90% points. Its count includes its share of the bonds, so a formally empty shell has one too.", "Energies are from the Fermi level, and states are counted down to −17 eV. A shell may have gaps between its marks, so its centre is a mean and needn't be a level. Weight in a distant band can pull a mark far out, and the centre too.", "Densities of states are of both spins, and are converged to about 5%, except beside narrow peaks and in dips. Those at the Fermi level are averaged over about 0.1 eV, so beside a steep edge they take in its tail.", "The rest of the states lies in shells that aren't named, such as most elements' outer s, or in no orbital, as between the atoms. Most metals' empty p shells aren't projected on, so their neighbours' counts and shares take in part of that weight.", "The d shell of Sc is wide enough to take in part of the neighbours' states, so its weight in the filled states and at the Fermi level can be too high.", "These states are calculated without spin–orbit coupling, which would split Sb 5p and Te 5p."], "values": {"filled_shells": {"Sc 3d": {"electrons_per_atom": 1.7, "centre_eV": -2.59, "lower_mark_eV": null, "upper_mark_eV": -1.3}, "Sb 5s": {"electrons_per_atom": 1.6, "centre_eV": -9.47, "lower_mark_eV": -9.7, "upper_mark_eV": -8.1}, "Sb 5p": {"electrons_per_atom": 4.1, "centre_eV": -2.57, "lower_mark_eV": -4.3, "upper_mark_eV": -1.2}, "Te 5s": {"electrons_per_atom": 1.8, "centre_eV": -11.23, "lower_mark_eV": -11.7, "upper_mark_eV": -9.9}, "Te 5p": {"electrons_per_atom": 4.6, "centre_eV": -2.78, "lower_mark_eV": -4.3, "upper_mark_eV": -1.4}}, "states_at_the_fermi_level_per_eV_per_atom": 0.059, "mean_states_per_eV_per_atom_in_ranges_from_the_fermi_level": {"−1.5 to 0 eV": 0.28, "−0.3 to 0 eV": 0.053, "0 to 0.3 eV": 0.1, "0 to 1.5 eV": 0.56}, "shares_at_the_fermi_level_percent": {"Sc 3d": 56, "Te 5p": 28, "Sb 5p": 12, "the rest": 4}, "states_at_the_fermi_level_per_eV_per_atom_of_its_element": {"Sc 3d": 0.078, "Sb 5s": 0.0, "Sb 5p": 0.049, "Te 5s": 0.0, "Te 5p": 0.038}}, "structure": {"cell": {"a": 11.675}, "sites": [["Sc", "24g", 0.125, 0.1261, 0.3761], ["Sb", "8a", 0.125, 0.125, 0.125], ["Te", "24h", 0.125, 0.3751, 0.8749]], "relaxed_in": "r²SCAN+rVV10", "starting_structure": "a calculated one from the Alexandria database"}, "ground_state": {"method": "r²SCAN+rVV10", "program": "our DFT code", "energy_above_hull_meV_per_atom": 8, "magnetic_order": "none"}, "notes_on_the_results": {"notes": ["Part of Sc 3d lies far down, among the s bands, which pull its lower mark down to −6.9 eV, so that isn't given as a value.", "Within 1.5 eV of the Fermi level the density of states, per eV and atom and averaged over about 0.1 eV, is highest (1.43) at the upper end of that range. Within 1.5 eV of the Fermi level it is lowest (0.042) at −0.05 eV.", "The remaining notes are on the crystal's structure and ground state.", "Spin–orbit coupling takes the ground state's density of states at the Fermi level from 0.06 to 0.08 per eV per atom."]}, "run_times": {"this_property": ["Our DFT code, r²SCAN+rVV10 single point with density of states (28 atoms, 5×5×5 k-mesh, 8×8×8 k-mesh for the density of states): 2.2 min on 16 vCPUs (AMD EPYC)."]}}